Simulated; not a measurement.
{"formula": "Hf2ZrN", "space_group": "Cmmm", "property": "electron–phonon coupling and superconductivity", "method": {"name": "Harmonic phonons and their coupling to the electrons by linear response in PBEsol, with spin–orbit coupling, and then the isotropic Eliashberg equations, with an assumed μ* of 0.13, the conventional value (arXiv:cond-mat/9604124), which we take at the phonons' root mean square energy", "program": "dft", "known_error": "In our tests on 11 heavy superconductors it gave 0.4 to 3.4 times the measured transition temperatures, and typically 0.8 times."}, "notes": ["The mesh of phonons stands for a supercell 11 Å wide. The electrons' smearing of 0.4 eV, with which the phonons were calculated, can hide a weak charge-density wave. For the sums over the Fermi surface, the phonons and their coupling were interpolated onto a much denser mesh.", "A transition temperature of zero means that none was found down to 0.1 K.", "It's in PBEsol since we don't run r²SCAN's linear response with spin–orbit coupling."], "caution": "Some of these results are doubtful; see the notes after them.", "structure": {"cell": {"a": 4.859, "b": 9.08, "c": 3.2}, "sites": [["Hf", "4i", 0, 0.1615, 0], ["Zr", "2c", 0.5, 0, 0.5], ["N", "2d", 0, 0, 0.5]], "relaxed_in": "r²SCAN", "starting_structure": "a calculated one, made by putting other elements into a structure from the Materials Project or the Crystallography Open Database and relaxing it with the learned potential PET-OMat"}, "values": {"electron_phonon_coupling_lambda": 0.25, "lambda_by_the_element_that_moves": {"Hf": 0.14, "Zr": 0.07, "N": 0.04}, "three_lowest_branches_share_of_lambda_percent": 33, "most_strongly_coupled_share_of_the_zone_that_gives_half_of_lambda_percent": 38, "superconducting_temperature_K": 0.0, "superconducting_temperature_at_other_mu_star_K": {"0.10": 0, "0.16": 0}, "superconducting_temperature_anisotropic_K": 0.0, "sommerfeld_coefficient_with_phonon_enhancement_mJ_per_K2_per_mol_of_formula_units": 4.5, "states_of_both_spins_at_fermi_level_per_eV_per_atom": 0.38, "plasma_energy_eV": 3.6, "root_mean_square_fermi_speed_1e6_m_per_s": 0.47, "coupling_weighted_logarithmic_mean_phonon_energy_meV": 20, "coupling_weighted_root_mean_square_phonon_energy_meV": 30, "lambda_times_mean_square_phonon_energy_meV2": 220, "phonon_energy_below_which_half_of_lambda_lies_meV": 19, "highest_phonon_energy_meV": 78}, "ground_state": {"method": "r²SCAN", "program": "dft", "energy_above_hull_meV_per_atom": 6, "magnetic_order": "none"}, "notes_on_the_results": {"notes": ["The values aren't for the structure given, but for the one to which it relaxes again in PBEsol without spin–orbit coupling, where its volume is 2.6% smaller.", "With an eighth of the points on the mesh for the Fermi surface, λ comes out 1% lower. The full mesh's density of states is within 3% of the converged one. The phonons' own mesh wasn't refined. At q = (0.5, 0.5, 0) and q = (0.5, 0.5, 0.5) in the reciprocal axes of the cell that is given, where a distortion would double the primitive cell, the phonons are merely interpolated, so an instability there could be missed."]}, "run_times": {"this_property": ["PBEsol single point (4 atoms, 120 k-points): 5 s on 4 vCPUs (Intel Xeon Platinum 8488C).", "PBEsol relaxation, 2 runs (4 atoms, 6 steps): 14 s (540 k-points) and 49 s (3,000 k-points) on 4 vCPUs (Intel Xeon).", "PBEsol+SOC DFPT electron–phonon coupling with its ground state, Boltzmann resistivity and Eliashberg equations (4 atoms, 648 k-points, 24-point q-mesh, 12,288-point fine k- and q-mesh): 37 min on 60 vCPUs (AMD EPYC).", "Together these used 37 vCPU-hours."]}}